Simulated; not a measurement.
{"formula": "CsY(SeO4)2", "space_group": "P-3m1", "property": "point defect", "of": {"defect": "Zr on Y's site"}, "method": {"name": "r²SCAN supercell at one k-point, searched from several starting structures in PBEsol, corrected for its size, and set against HSE06's band edges", "program": "VASP 6.6.1, with our DFT code for the band edges and the permittivity, and pydefect 0.10.1 for the correction"}, "notes": ["Charges from +1 to −1 were calculated, in a supercell of 48 atoms whose images lie 10.3 Å apart. There, at one mean-value k-point, away from Γ, VASP relaxed nine defect structures with PBEsol, and then, with r²SCAN, the best at each charge that the defect held. A relaxation stops, often at its first step in the second functional, once it is predicted to gain under 4 meV more in the first or 8 meV in the second, and that gain is counted. One that runs out of steps may have up to 50 meV left. The size correction (after Kumagai and Oba) uses a static permittivity of 5.4 to 6.9 by axis.", "Only the nearest neighbours are listed, so longer bonds may be left out.", "The remaining notes are on the crystal's structure and ground state.", "The gap in r²SCAN is typically 20 to 30% too narrow, by our tests."], "caution": "Some of these results are doubtful; see the notes after them.", "values": {"stable_charges": null, "transition_levels": null, "formation_energy_with_fermi_level_at_valence_band_top_eV": null, "formation_energy_with_fermi_level_in_mid_gap_eV": null}, "structure": {"cell": {"a": 5.701, "c": 8.629}, "sites": [["Cs", "1a", 0, 0, 0], ["Y", "1b", 0, 0, 0.5], ["Se", "2d", "1/3", "2/3", 0.2735], ["O", "2d", "1/3", "2/3", 0.0866], ["O", "6i", 0.1773, 0.8227, 0.3408]], "relaxed_in": "r²SCAN", "starting_structure": "a calculated one from the Open Quantum Materials Database"}, "ground_state": {"method": "r²SCAN", "program": "our DFT code", "energy_above_hull_meV_per_atom": 9, "magnetic_order": "none"}, "notes_on_the_results": {"notes": ["The band edges are HSE06's, by our DFT code, 6.2 eV apart. Aligned by the mean electrostatic potential, HSE06's valence-band top lies 0.85 eV below r²SCAN's, and its conduction-band bottom 0.44 eV above r²SCAN's, whose gap is 4.86 eV with the supercell's settings. Unless it is said below, a deep level stays put while those edges move, so its depth changes by that edge's shift.", "The defect's levels aren't settled, since at a charge of 0 and −1 the whole cell rearranged. Started from the same rearrangement, the perfect supercell falls by 0.11 eV in PBEsol, so at the search's rough settings the crystal itself isn't stable.", "The study goes on without counting those runs of the defect, so none of the numbers below is settled. That leaves no calculated state at a charge of −1, though one there may be stable. It may lie far lower, so any formation energy below may be far too high, and any charge beyond those that were calculated is a guess. As the Fermi level rises through the gap, the defect's charge goes from +1 to 0. (+1/0) isn't settled: at a charge of 0, the search for a trapped electron found only one that has at most a quarter of its orbital on any one atom, and whose depth this method can't give. Such a carrier can still be a small polaron that one atom shares with its neighbours. By r²SCAN or r²SCAN+rVV10, with the self-interaction taken out, most that we examined had over two thirds of their orbital on seven atoms. It isn't known whether the defect can turn negative.", "At a charge of +1, it has 6 O at 2.07 Å, where Y had 6 O at 2.23 Å.", "Formation energy, not settled: 1.03 eV with the Fermi level in mid-gap (−2.05 eV at the valence-band top and 3.91 eV or less at the conduction-band bottom), with chemical potentials, counted from the elements at 0 K, of −10.40 eV for Zr and −10.02 eV for Y, in equilibrium with solid Cs₂SeO₄ from the Materials Project, solid ZrO₂ from the Materials Project, solid Y₂(SeO₃)₃ (structure by analogy) and solid Zr(SeO₃)₂ (structure by analogy). By these energies the crystal can't form from O₂ at 1000 K and 1 bar (−1.10 eV for O), so the growth that needs the least of that gas is taken, whether or not it is the best. Where the energy is below zero, the defect would form until it had moved the Fermi level.", "At a charge of 0 and −1 at least one starting structure didn't settle, or rearranged the whole cell, and is left out. Where Zr has a partly filled d or f shell, its levels are less sure, since r²SCAN misplaces such a shell.", "These further numbers aren't settled. States at a charge of 0 and −1 aren't counted, since the whole cell rearranged. If they are counted, then by r²SCAN's own states, at +1, 0 and −1, (+1/−1) lies 2.50 eV below the conduction-band bottom, the metastable (+1/0) lies 2.09 eV below the conduction-band bottom and the uncounted state at a charge of 0 misses being stable by 0.41 eV. A rearranged cell's energy may include the 0.11 eV that the perfect supercell gains too. At a charge of 0 the search for a trapped electron found one that is bound by 2.84 eV, but only 24% of it lies on its leading atom. The distortion that traps the electron costs 2.53 eV, so that its light would peak at 0.79 eV.", "The remaining notes are on the crystal's structure and ground state.", "The crystal lies 9 meV per atom above another structure of this formula, one from Alexandria in space group P-3."], "on_the_method": {"known_error": "Twenty donors' levels were 0.15 eV from measured ones on average, but the seven deeper than 0.1 eV were 0.4 off and the worst 1.4; formation energies were 0.5 eV off for Schottky and Frenkel pairs, nearly all in halides, and a like calculation of neutral oxygen vacancies was 0.8 eV off."}}, "run_times": {"this_property": ["Our DFT code, r²SCAN single point (12 atoms, 48 k-points): 8 s on 4 vCPUs (Intel Xeon).", "Our DFT code, HSE06 single point with band energies (12 atoms, 36 k-points, bands at 2 k-points): 37 s on 16 vCPUs (Intel Xeon).", "Our DFT code, r²SCAN single point with band energies (12 atoms, 100 k-points, bands at 4 k-points): 11 s on 4 vCPUs (Intel Xeon).", "Our DFT code, r²SCAN DFPT Γ-point phonons, permittivity and Born charges with their ground state (12 atoms, 48 k-points, further k-points of its own for the field's response): 26 s on 16 vCPUs (Intel Xeon).", "pydefect, finite-size charge corrections, 16 runs: 2 to 3 s each on 4 vCPUs, summing to 38 s.", "Its runs, timed or not, include those on the perfect crystal, and any on an element, but not those behind its hull of competing phases."]}}